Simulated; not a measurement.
{"property": "hyperfine couplings of a paramagnetic defect, as ESR and ENDOR would see them", "host": "SiGe, ordered as zinc blende (the real alloy is random)", "formula": "SiGe", "defect": "a vacancy of Ge next to a vacancy of Si", "symbol": "v_Ge–v_Si", "charge": -1, "spin_S": "1/2", "method": "Every coupling is calculated by DFT, and not measured, in the plane-wave PAW program VASP 6.6.1 (a patched build), with the tensors as in Szász, Hornos, Marsman and Gali (Phys. Rev. B 88, 075202). Each is under its method's name: the screened hybrid HSE06; DD-PBE0, an unscreened hybrid with a share of 1/ε∞ = 0.081 of exact exchange (with ε∞ from HSE06 in our DFT code); the meta-GGA r²SCAN; or the GGA PBEsol. With less exact exchange a trapped carrier tends to spread further. The cell has 216 sites, on r²SCAN's lattice from our DFT code, with the Γ point alone, a cutoff of 280 eV and the PAW files Ge_GW and Si_GW. The starting structure and the spin came from an earlier search over sites, shapes and spins, in r²SCAN and HSE06 in our DFT code. HSE06 relaxed it at that spin, aiming at forces under 0.05 eV/Å. Each method was then made self-consistent at that one structure and spin, from HSE06's orbitals. To show the one k-point's error, which is probably smaller in the hybrids, PBEsol was also run on a 2×2×2 Monkhorst–Pack mesh. It leaves out the frozen core's polarisation at Ge and Si. No quadrupole coupling is given for Ge, as the field gradient there depends too much on the PAW file or on spin–orbit coupling. The calculation is scalar-relativistic, with no spin–orbit coupling, and so has no g shift and no orbital term. It has no vibrations either. Nuclear spins, moments and abundances are from EasySpin's table, after Stone (IAEA INDC(NDS)-0658 and 0650).", "lab_check": "For nuclei other than transition-metal guests' own, the method passed its check against 73 measured couplings of 45 centres: HSE06's median error in a coupling's size was 7%, with 65 within 30%. DD-PBE0's was 7%, r²SCAN's 10% and PBEsol's 19%. HSE06's median error in 16 measured quadrupole couplings' sizes was 8%, and 58 of 71 centres had the point group of their source's model. Signs weren't checked, and many of the measured values were read from abstracts or from others' tables. Another 8 measured centres have no finished calculation.", "known_error": "In tests in HSE06 on a few centres, the largest coupling of the atom with the most spin changed by up to 7% in a cell twice as large (5 centres, in SiC, AlN, Si₃N₄ and HfO₂), by up to 3% with a higher cutoff and finer grids (9 centres), and by under 1% when relaxed further (10). In the first two of those tests, weaker couplings changed by up to 11% and 6%. All of those were at the Γ point. For five more centres in smaller cells of InGaZnO₄, In₂O₃ and ZnO, three of them at a mean-value point, the higher cutoff and finer grids changed none by over 4%. In narrower gaps the spin reaches further, and the errors are larger: for Se⁺ in Si, in PBEsol, 512 sites on a mesh changed the nearest Si's coupling by about 20%, and a weaker one by over a factor of two. Each PAW file was tested on a few small radicals or free ions, against all-electron X2C in PySCF in the same functional, with the coupling's operator by our own code. Each isotope below has VASP's error in a for the worst test with s-like spin, and for the worst with pure p or d spin, whose a comes from polarisation alone, where there was such a test. Those errors are percentages of the all-electron HSE06 value, and a positive one lies on the side away from zero. With p or d spin, much of r²SCAN's and PBEsol's difference from HSE06 in a is this error in the core's treatment, so b and the atoms' spins compare the functionals more fairly. The field gradients weren't tested in that way. Quadrupole couplings of B, Zn, Ga, Ge and In may be somewhat off. Searching 61 defects again, with three times the random moves, found a lower state at 7 of their 183 stable charges (4%).", "definitions": "Couplings are for H = S·A·I, with the state's whole spin S, and include the sign of the isotope's magnetic moment. The isotropic part a is the contact term. The axial part b is half of the dipolar principal value of largest size, so an axial tensor has a + 2b along its axis and a − b across it. At g = 2, 28.0 MHz splits a line by 1 mT. Vzz is the electric field gradient's principal value of largest size, and η is |Vxx − Vyy|/|Vzz|. In the methods other than HSE06, b and Vzz are from the principal values whose axes lie nearest to HSE06's. An atom's spin is the net spin, in electrons, of all the space that is nearer to it than to any other atom, so a vacancy's is shared among its neighbours. The parts by angular momentum are those within its PAW sphere, which misses much of a diffuse orbital and can take in some of a neighbour's. Places are in Å from the defect's middle. They and the axes are in the Cartesian frame of the primitive cell below. A small v is a vacancy.", "notes": ["Another state, with S = 3/2, was relaxed too, and in HSE06 lies 0.07 eV above this one, which is too close to tell which is the ground state.", "In PBEsol on the mesh a level is partly filled, or a filled one lies above an empty one, so there the state isn't a gapped ground state at this spin.", "In PBEsol the largest coupling of the atom with the most spin differs between the one k-point and the mesh by 45% of the larger, so the other methods' values may be rough too."], "structure_in_HSE06": {"in_words": "A 4-fold site of Ge is empty. A 4-fold site of Si is empty. The two empty sites are 2.40 Å apart.", "atoms_as_element_x_y_z_spin": ["Si 1.72 -0.01 -1.70 0.01", "Ge -2.04 0.38 1.84 0.15", "Si 2.12 1.77 0.41 0.05", "Si -0.42 1.78 -2.11 -0.04", "Ge -2.07 -1.86 -0.44 0.00", "Ge 0.62 -2.05 2.06 0.37"]}, "spin_on_all_atoms_by_element": {"HSE06": {"Ge": 0.69, "Si": 0.31}, "DD-PBE0": {"Ge": 0.61, "Si": 0.39}, "r²SCAN": {"Ge": 0.65, "Si": 0.35}, "PBEsol": {"Ge": 0.55, "Si": 0.45}, "PBEsol on the mesh": {"Ge": 0.6, "Si": 0.4}}, "isotopes": {"⁷³Ge": {"I": "9/2", "γ/2π_MHz/T": -1.49, "Q_barn": -0.19, "natural_abundance_percent": 7.73, "tests_on_radicals": {"with s-like spin": {"all_electron_a_in_HSE06_MHz": -209, "VASP's_error_percent": {"HSE06": 1, "r²SCAN": -2, "PBEsol": 1}}, "with pure p spin": {"all_electron_a_in_HSE06_MHz": -60.2, "VASP's_error_percent": {"HSE06": -3, "r²SCAN": -14, "PBEsol": 0}}, "VASP's_error_in_b_in_HSE06_percent": 1}}, "²⁹Si": {"I": "1/2", "γ/2π_MHz/T": -8.465, "natural_abundance_percent": 4.6832, "tests_on_radicals": {"with s-like spin": {"all_electron_a_in_HSE06_MHz": -416, "VASP's_error_percent": {"HSE06": 1, "r²SCAN": -5, "PBEsol": 2}}, "with pure p spin": {"all_electron_a_in_HSE06_MHz": -145, "VASP's_error_percent": {"HSE06": 3, "r²SCAN": -15, "PBEsol": 8}}, "VASP's_error_in_b_in_HSE06_percent": -1}}}, "about_the_shells": "No symmetry was imposed on the runs. The approximate point group has those of the crystal's operations that keep the nearby atoms within 0.07 Å (0.2 Å in a flexible network, if its bonds match), and the main spins and their couplings within 15%, in HSE06 or on a mesh if one was run. Spins and tensors are averaged over it, since the supercell and its k-point often have less symmetry than the defect. Where they split like nuclei by more than that, the group found is too low. A shell is the nuclei of one element that lie about as far from the defect's middle and whose principal values match within about 5% of the largest, by symmetry or by chance. Its values are their mean, and its place, neighbours and axis are those of one of them. Only the defect's own atoms, those with the most spin and the most strongly coupled are given, and none that lies nearly as close to the defect's image in the next cell. The values are for one frozen structure, whose spin can be gathered on fewer atoms than ESR finds. A real centre that hops or tunnels between like distortions shows their average, and one on another of the host's sites may differ.", "approximate_point_group": "C1", "shells": [{"nucleus": "⁷³Ge", "count": 1, "role": "the one with the most spin in HSE06", "caution": "Some of these results are doubtful; see the notes after them.", "place_Å": "0.62 -2.05 2.06", "neighbours": "3 Si at 2.39 to 2.41 Å", "spin_on_each_atom": {"HSE06": 0.373, "DD-PBE0": 0.217, "r²SCAN": 0.269, "PBEsol": 0.101, "PBEsol on the mesh": 0.19}, "spin_in_its_sphere_in_HSE06": {"s": 0.041, "p": 0.167, "d": -0.001}, "isotropic_a_MHz": {"HSE06": -136, "DD-PBE0": -81.0, "r²SCAN": -97.7, "PBEsol": -39.3, "PBEsol on the mesh": -71.0}, "axial_b_MHz": {"HSE06": -17.4, "DD-PBE0": -10.0, "r²SCAN": -12.8, "PBEsol": -4.55, "PBEsol on the mesh": -8.63}, "principal_values_in_HSE06_MHz": [-171, -119, -119], "axis_of_b_in_HSE06": "0.60 -0.58 0.54", "notes_on_the_results": {"caution": ["Between the one k-point and the mesh, PBEsol differs by over a third in this shell's largest hyperfine coupling, so every method is rough there."]}}, {"nucleus": "⁷³Ge", "count": 1, "caution": "Some of these results are doubtful; see the notes after them.", "place_Å": "-2.04 0.38 1.84", "from_the_nearest_atom_with_the_most_spin_Å": 3.61, "neighbours": "3 Si at 2.41 to 2.49 Å", "spin_on_each_atom": {"HSE06": 0.15, "DD-PBE0": 0.171, "r²SCAN": 0.186, "PBEsol": 0.153, "PBEsol on the mesh": 0.107}, "spin_in_its_sphere_in_HSE06": {"s": 0.034, "p": 0.06, "d": 0.001}, "isotropic_a_MHz": {"HSE06": -124, "DD-PBE0": -155, "r²SCAN": -165, "PBEsol": -150, "PBEsol on the mesh": -96.4}, "axial_b_MHz": {"HSE06": -6.44, "DD-PBE0": -7.11, "r²SCAN": -8.01, "PBEsol": -6.03, "PBEsol on the mesh": -4.07}, "principal_values_in_HSE06_MHz": [-137, -118, -117], "axis_of_b_in_HSE06": "-0.59 0.61 0.53", "notes_on_the_results": {"caution": ["Between the one k-point and the mesh, PBEsol differs by over a third in this shell's largest hyperfine coupling, so every method is rough there."]}}, {"nucleus": "²⁹Si", "count": 1, "caution": "Some of these results are doubtful; see the notes after them.", "place_Å": "2.12 1.77 0.41", "from_the_nearest_atom_with_the_most_spin_Å": 4.42, "neighbours": "3 Ge at 2.41 to 2.50 Å", "spin_on_each_atom": {"HSE06": 0.052, "DD-PBE0": 0.051, "r²SCAN": 0.052, "PBEsol": 0.05, "PBEsol on the mesh": 0.029}, "spin_in_its_sphere_in_HSE06": {"s": 0.01, "p": 0.016, "d": -0.001}, "isotropic_a_MHz": {"HSE06": -89.6, "DD-PBE0": -87.5, "r²SCAN": -93.9, "PBEsol": -86.8, "PBEsol on the mesh": -46.4}, "axial_b_MHz": {"HSE06": -4.85, "DD-PBE0": -4.39, "r²SCAN": -4.41, "PBEsol": -3.93, "PBEsol on the mesh": -2.49}, "principal_values_in_HSE06_MHz": [-99.3, -84.9, -84.5], "axis_of_b_in_HSE06": "0.59 0.50 0.63", "notes_on_the_results": {"caution": ["Between the one k-point and the mesh, PBEsol differs by over a third in this shell's largest hyperfine coupling, so every method is rough there."]}}, {"nucleus": "²⁹Si", "count": 1, "caution": "Some of these results are doubtful; see the notes after them.", "place_Å": "-0.42 1.78 -2.11", "from_the_nearest_atom_with_the_most_spin_Å": 5.75, "neighbours": "3 Ge at 2.40 to 2.51 Å", "spin_on_each_atom": {"HSE06": -0.044, "DD-PBE0": -0.023, "r²SCAN": -0.038, "PBEsol": 0.005, "PBEsol on the mesh": 0.002}, "spin_in_its_sphere_in_HSE06": {"s": -0.008, "p": -0.016, "d": 0.001}, "isotropic_a_MHz": {"HSE06": 70.2, "DD-PBE0": 32.3, "r²SCAN": 55.3, "PBEsol": -9.05, "PBEsol on the mesh": -0.31}, "axial_b_MHz": {"HSE06": 4.55, "DD-PBE0": 2.81, "r²SCAN": 4.26, "PBEsol": 0.57, "PBEsol on the mesh": 0.19}, "principal_values_in_HSE06_MHz": [79.3, 65.8, 65.5], "axis_of_b_in_HSE06": "0.63 -0.53 0.57", "notes_on_the_results": {"caution": ["Between the one k-point and the mesh, PBEsol differs by over a third in this shell's largest hyperfine coupling, so every method is rough there."]}}, {"nucleus": "²⁹Si", "count": 1, "caution": "Some of these results are doubtful; see the notes after them.", "place_Å": "1.72 -0.01 -1.70", "from_the_nearest_atom_with_the_most_spin_Å": 4.41, "neighbours": "3 Ge at 2.47 to 2.61 Å and 2 Si at 2.78 to 2.82 Å", "spin_on_each_atom": {"HSE06": 0.012, "DD-PBE0": 0.026, "r²SCAN": 0.025, "PBEsol": 0.041, "PBEsol on the mesh": 0.016}, "spin_in_its_sphere_in_HSE06": {"s": 0.005, "p": 0.001}, "isotropic_a_MHz": {"HSE06": -46.5, "DD-PBE0": -116, "r²SCAN": -107, "PBEsol": -182, "PBEsol on the mesh": -49.1}, "axial_b_MHz": {"HSE06": 2.33, "DD-PBE0": 1.73, "r²SCAN": 2.55, "PBEsol": 1.08, "PBEsol on the mesh": 0.61}, "principal_values_in_HSE06_MHz": [-50.3, -47.3, -41.8], "axis_of_b_in_HSE06": "0.28 0.66 0.69", "notes_on_the_results": {"caution": ["Between the one k-point and the mesh, PBEsol differs by over a third in this shell's largest hyperfine coupling, so every method is rough there."]}}, {"nucleus": "²⁹Si", "count": 1, "place_Å": "-3.41 2.00 0.66", "from_the_nearest_atom_with_the_most_spin_Å": 5.88, "neighbours": "4 Ge at 2.39 to 2.43 Å", "spin_on_each_atom": {"HSE06": 0.052, "DD-PBE0": 0.054, "r²SCAN": 0.056, "PBEsol": 0.045, "PBEsol on the mesh": 0.035}, "spin_in_its_sphere_in_HSE06": {"s": 0.003, "p": 0.018, "d": 0.001}, "isotropic_a_MHz": {"HSE06": -27.2, "DD-PBE0": -22.5, "r²SCAN": -29.4, "PBEsol": -15.4, "PBEsol on the mesh": -21.5}, "axial_b_MHz": {"HSE06": -6.07, "DD-PBE0": -5.88, "r²SCAN": -6.14, "PBEsol": -4.59, "PBEsol on the mesh": -3.4}, "principal_values_in_HSE06_MHz": [-39.4, -21.7, -20.6], "axis_of_b_in_HSE06": "-0.52 0.65 -0.56"}, {"nucleus": "²⁹Si", "count": 1, "place_Å": "2.07 -3.39 0.71", "from_the_nearest_atom_with_the_most_spin_Å": 2.39, "neighbours": "4 Ge at 2.39 to 2.42 Å", "spin_on_each_atom": {"HSE06": 0.045, "DD-PBE0": 0.039, "r²SCAN": 0.039, "PBEsol": 0.028, "PBEsol on the mesh": 0.03}, "spin_in_its_sphere_in_HSE06": {"s": 0.002, "p": 0.011, "d": 0.003}, "isotropic_a_MHz": {"HSE06": -18.0, "DD-PBE0": -15.0, "r²SCAN": -20.4, "PBEsol": -10.4, "PBEsol on the mesh": -16.6}, "axial_b_MHz": {"HSE06": -4.83, "DD-PBE0": -4.37, "r²SCAN": -4.57, "PBEsol": -3.34, "PBEsol on the mesh": -2.63}, "principal_values_in_HSE06_MHz": [-27.7, -14.4, -12.0], "axis_of_b_in_HSE06": "0.62 -0.61 -0.48"}, {"nucleus": "⁷³Ge", "count": 1, "caution": "Some of these results are doubtful; see the notes after them.", "place_Å": "0.71 -1.82 -3.25", "from_the_nearest_atom_with_the_most_spin_Å": 5.32, "neighbours": "4 Si at 2.41 to 2.60 Å", "spin_on_each_atom": {"HSE06": 0.032, "DD-PBE0": 0.033, "r²SCAN": 0.032, "PBEsol": 0.034, "PBEsol on the mesh": 0.017}, "spin_in_its_sphere_in_HSE06": {"s": 0.005, "p": 0.014}, "isotropic_a_MHz": {"HSE06": -19.4, "DD-PBE0": -17.0, "r²SCAN": -17.6, "PBEsol": -15.1, "PBEsol on the mesh": -8.48}, "axial_b_MHz": {"HSE06": -1.47, "DD-PBE0": -1.47, "r²SCAN": -1.48, "PBEsol": -1.48, "PBEsol on the mesh": -0.75}, "principal_values_in_HSE06_MHz": [-22.4, -18.0, -17.9], "axis_of_b_in_HSE06": "0.71 0.56 0.42", "notes_on_the_results": {"caution": ["Between the one k-point and the mesh, PBEsol differs by over a third in this shell's largest hyperfine coupling, so every method is rough there."]}}], "agreement_between_methods": {"about": "Each is against HSE06. The overlap is 1 − Σ|s − s′|/Σ(|s| + |s′|) over all atoms, and is 1 where their spins are the same. The counts and the mean are over the shells above that have a principal value of 5 MHz or more in HSE06, and the mean is of the changes' sizes, in the principal value whose axis lies nearest to that of HSE06's largest.", "DD-PBE0": {"overlap_of_the_atoms'_spins": 0.8, "shells_with_the_same_sign_of_a": "8 of 8", "same_strongest_shell": false, "mean_change_in_the_largest_principal_value_percent": 37}, "r²SCAN": {"overlap_of_the_atoms'_spins": 0.84, "shells_with_the_same_sign_of_a": "8 of 8", "same_strongest_shell": false, "mean_change_in_the_largest_principal_value_percent": 28}, "PBEsol": {"overlap_of_the_atoms'_spins": 0.61, "shells_with_the_same_sign_of_a": "7 of 8", "same_strongest_shell": false, "mean_change_in_the_largest_principal_value_percent": 70}}, "host_crystal": {"space_group": "F-43m", "primitive_cell_Å": ["2.7734 -2.7734 0.0000", "-2.7734 0.0000 -2.7734", "2.7734 2.7734 0.0000"], "supercell_matrix": [[3, 6, 3], [3, 0, 3], [3, 0, -3]], "nearest_image_Å": 16.6}, "run_times": ["a rough start in PBEsol or PBEsol+U, an HSE06 relaxation, and the couplings in HSE06 and then in the three other methods, and in PBEsol on a mesh, in VASP (214 atoms): 9,334 s on 32 vCPUs (AMD EPYC).", "a rough start in PBEsol or PBEsol+U and an HSE06 relaxation of the other state, in VASP (214 atoms): 2,127 s on 32 vCPUs (AMD EPYC)."]}